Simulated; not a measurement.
{"property": "formation energy and charge levels of a defect in a 2D semiconductor or insulator", "host": "monolayer WS₂ (2H)", "formula": "WS2", "defect": "H on a site of S beside a vacancy on a site of S across the layer", "symbol": "H_S–v_S(across)", "series": ["Atoms on a site of S, beside a vacancy on a site of S across the layer, in monolayer WS₂, with what is put in changing", "Monolayers with H on the site of an anion beside a vacancy on the site of an anion across the layer, with the host changing"], "method": "Plane-wave PAW DFT in our DFT code, on a free-standing monolayer that repeats only in its plane, with no symmetry and no vibrations. r²SCAN+rVV10 made 64 rough relaxations in a cell of 48 sites at one k-point, from different sites, remade bonds, random moves and net spins, and from the lowest neutral shapes among 120 relaxations in a learned potential. The search had no starts from the learned potential PET-MAD. In 3,051 other cases its starts gave a neutral form over 0.1 eV (4% of a typical gap) below the other first starts' in 1.0%, and such a form of another defect in 2.4%. That test covered only neutral states. r²SCAN+rVV10 relaxed the lowest few at each charge in the main cell of 108 sites at Γ, and HSE06, which has no dispersion here, relaxed the lowest few of those, and each charge's shape at the next. r²SCAN+rVV10 also tried HSE06's lowest. rev-vdW-DF2 relaxed only r²SCAN+rVV10's lowest, or failing that HSE06's. Each of these three functionals has its own lattice, which is held. Forces were brought under 0.025 eV/Å. The charges from −2 to +2 were tried. The screened hybrid is a single point on HSE06's structure. It is r²SCAN with a share of exact exchange that follows the sheet's calculated screening, from 7% at short range to 100% at long range. Spin–orbit coupling is only in the values that name it, which are single points with any moment along the normal. Each listed charge's lowest state in the main cell was tested by our DFT code's search for lower electronic states. A charged cell is corrected to a lone defect by our own form of the dielectric-slab correction (after Komsa and others, Phys. Rev. X 4, 031044), with r²SCAN+rVV10's static polarisabilities and the far atoms' potentials.", "lab_check_and_known_error": "This kind missed its lab check for levels, sites and ionisation energies, and passed it for the type of doping. The levels were measured by tunnelling in Mo and W dichalcogenides on substrates, while these sheets are free, and are themselves uncertain by 0.1 to 0.35 eV. With spin–orbit shifts added, HSE06's one-electron levels missed 21 measured depths by 0.30 eV on average (14% of the gap, against a mark of 10%), mostly by being shallower, and ordered 87% of clearly different pairs rightly. Its charge transition levels missed 12 by 0.29 eV (15%), the screened hybrid's by 0.27 (14%), and both ordered only 55% rightly. HSE06 had the measured type of doping in 24 of 26 cases, and the site, shape or spin in 10 of 14, some of them measured on thicker crystals, and two hosts' ionisation energies missed by 3% on average. Before doubtful measurements were set aside those were 25 of 29, 10 of 15 and, for three hosts, 6%. No formation energy was checked against a measurement. In r²SCAN+rVV10, and mostly in Mo and W dichalcogenides, a cell about twice as large moved formation energies and levels by 0.02 eV on average (under 1% of the mean energy or gap), though a shallow carrier's can move by 0.2. In that functional VASP repeated 49 formation energies to 0.02 eV on average (0.7% of their mean size), and 99 levels to under 0.01 eV (0.3% of the gap). In 59 cases from across this kind, a search with three times the starts found an HSE06 state that was over 0.1 eV lower (4% of a typical gap) at 10 of 195 charges, by up to 0.85 eV, though at none in a Mo or W dichalcogenide.", "definitions": "A defect counts as named while its guests stay near their sites and no other atom leaves its own by most of a bond. Other defects of the same atoms, such as swaps, weren't searched in full. Charge transition levels are thermodynamic, between the lowest shapes and spins found at each charge, and include the weakly screened energy of charging a sheet in vacuum. Of the band gaps, only the screened hybrid's and G₀W₀'s have that energy too, so a level just beyond another method's edge (a negative depth) can be inside a free sheet's gap. The screened hybrid's depths can be a few tenths of an eV too large, as its gap is mostly wider than G₀W₀'s and lacks spin–orbit coupling. A substrate or a dielectric would narrow the gap, and make donors and acceptors shallower. A carrier spreads over the cell if its mean weight on the outer half of the atoms is over 60% of that on all. A charge that is only such a carrier isn't counted, and a method that doesn't hold a charge has no value for its levels. A defect that is positive at mid-gap acts as a donor, and one that is negative as an acceptor, while a neutral one may still be a deep trap. There two charges are given where a level lies within 0.1 eV, and a neutral defect's spread carrier counts as given up. The screening length is 2π times the in-plane polarisability. One-electron levels are Kohn–Sham eigenvalues above that method's valence band, aligned by the far atoms with no charge correction. They're among the ten bands on either side of the last filled one, less those that spread over the cell. Without spin or spin–orbit coupling each holds two electrons. HSE06's solid reservoirs have r²SCAN+rVV10's cells, which are scaled to its own minimum unless they hold layers, chains or molecules. In a limit that is rich in one of the host's elements, the monolayer sets the other's, and no further compound is considered. A method in which the monolayer is unstable against its elements has no such limits. Heights count from the bent sheet, and nearest atoms are in Å from the defect's middle, with z along the normal. Moments are Hirshfeld's. A small v is a vacancy.", "notes": ["At the charge +2, r²SCAN+rVV10 didn't hold a further hole at the defect.", "In r²SCAN+rVV10 the level to the charge -2 lies well inside the conduction band, and isn't listed."], "host_values": {"lattice_constants_Å": {"HSE06": [3.159], "r²SCAN+rVV10": [3.17], "rev-vdW-DF2": [3.173]}, "bonds_in_HSE06_Å": {"W–S": [2.4]}, "band_gap_eV": {"HSE06": 2.36, "screened hybrid": 2.93, "r²SCAN+rVV10": 1.97, "rev-vdW-DF2": 1.86, "r²SCAN+rVV10 with spin–orbit coupling": 1.71, "G₀W₀ from r²SCAN, on HSE06's structure": 2.7}, "valence_band_from_the_vacuum_eV": {"HSE06": -6.11, "screened hybrid": -6.43, "r²SCAN+rVV10": -5.95, "rev-vdW-DF2": -5.93, "r²SCAN+rVV10 with spin–orbit coupling": -5.72}, "static_screening_length_in_r²SCAN+rVV10_Å": 37.7, "formation_energy_eV_per_formula_unit": {"HSE06": -2.74, "r²SCAN+rVV10": -2.55, "rev-vdW-DF2": -2.49}}, "formation_energy_when_neutral_eV": {"from H₂ gas and α-S": {"HSE06": 5.75, "r²SCAN+rVV10": 5.77, "rev-vdW-DF2": 5.6}, "on the two limits": "They are lower bounds, since a guest's own compounds with the host's elements may form first, which can raise them by several eV.", "W-rich, with H from H₂ gas": {"HSE06": 3.01, "r²SCAN+rVV10": 3.23, "rev-vdW-DF2": 3.11}, "S-rich, with H from H₂ gas": {"HSE06": 5.75, "r²SCAN+rVV10": 5.77, "rev-vdW-DF2": 5.6}}, "energy_to_part_it_into_its_two_neutral_defects_eV": {"HSE06": 0.2, "r²SCAN+rVV10": 0.24, "rev-vdW-DF2": 0.23}, "charge_with_the_Fermi_level_at_mid_gap": {"HSE06": "0", "screened hybrid": "0", "r²SCAN+rVV10": "0", "rev-vdW-DF2": "0"}, "charges_stable_within_the_gap": {"HSE06": [1, 0, -1], "screened hybrid": [1, 0, -1]}, "charge_transition_levels": [{"transition": "(+1/0)", "from_the_vacuum_eV": {"HSE06": -5.4, "screened hybrid": -5.42, "r²SCAN+rVV10": -5.4, "rev-vdW-DF2": -5.44, "r²SCAN+rVV10 with spin–orbit coupling": -5.39}, "above_the_valence_band_eV": {"HSE06": 0.71, "screened hybrid": 1.02, "r²SCAN+rVV10": 0.55, "rev-vdW-DF2": 0.49, "r²SCAN+rVV10 with spin–orbit coupling": 0.33}, "below_the_conduction_band_eV": {"HSE06": 1.65, "screened hybrid": 1.91, "r²SCAN+rVV10": 1.43, "rev-vdW-DF2": 1.37, "r²SCAN+rVV10 with spin–orbit coupling": 1.38}}, {"transition": "(0/-1)", "from_the_vacuum_eV": {"HSE06": -4.37, "screened hybrid": -4.38, "r²SCAN+rVV10": -4.4, "rev-vdW-DF2": -4.51, "r²SCAN+rVV10 with spin–orbit coupling": -4.39}, "above_the_valence_band_eV": {"HSE06": 1.75, "screened hybrid": 2.05, "r²SCAN+rVV10": 1.56, "rev-vdW-DF2": 1.42, "r²SCAN+rVV10 with spin–orbit coupling": 1.34}, "below_the_conduction_band_eV": {"HSE06": 0.62, "screened hybrid": 0.88, "r²SCAN+rVV10": 0.42, "rev-vdW-DF2": 0.44, "r²SCAN+rVV10 with spin–orbit coupling": 0.37}}], "agreement_of_the_methods": "HSE06, r²SCAN+rVV10 and rev-vdW-DF2 agree on the sign of the formation energy from the elements, and span 0.17 eV, or 3% of the largest. HSE06, screened hybrid, r²SCAN+rVV10 and rev-vdW-DF2 agree on its charge at mid-gap. From the vacuum, the 4 functionals' (+1/0) levels span 0.04 eV, or 2% of HSE06's gap. From the vacuum, the 4 functionals' (0/-1) levels span 0.14 eV, or 6% of HSE06's gap.", "states": [{"charge": 1, "method": "HSE06", "net_spin_μB": 0, "structure": "One H lies 0.51 Å inwards from a site of S, with 3 W at 1.98 Å. A site of S is empty, and around it W–W is 2.92 Å, against 3.16 Å in the perfect sheet. The two sites are 3.12 Å apart, one above the other.", "Bader_charges_e": ["H -0.44"], "one_electron_levels_in_the_gap_eV": {"HSE06": ["1.42 (×2): empty, 60% on W, 33% on S, 7% on H", "2.16 (×2): empty, 63% on W, 31% on S, 7% on H"], "r²SCAN+rVV10 with spin–orbit coupling": ["0.71 (×2): empty", "0.93 (×2): empty", "1.46 (×2): empty", "1.54 (×2): empty"]}, "charge_correction_eV": 0.78, "nearest_atoms": ["H 0.00 0.00 1.06", "W 0.00 -1.68 0.02", "W -1.46 0.84 0.02", "W 1.46 0.84 0.02", "S 1.51 -2.65 -1.54", "S 1.54 2.64 -1.54", "S -3.05 0.02 -1.54", "S -1.51 -2.65 -1.54", "S -1.54 2.64 -1.54", "S 3.05 0.02 -1.54", "S 1.52 -2.67 1.57", "S 1.56 2.66 1.57", "S -3.08 0.02 1.57", "S -1.52 -2.67 1.57", "S -1.55 2.66 1.57", "S 3.08 0.02 1.57"]}, {"charge": 0, "method": "HSE06", "net_spin_μB": 1, "structure": "One H lies 0.55 Å inwards from a site of S, with 3 W at 1.92, 1.98 and 2.00 Å. A site of S is empty, and around it W–W is 2.84, 2.89 and 3.04 Å, against 3.16 Å in the perfect sheet. The two sites are 3.12 Å apart, one above the other.", "largest_moments_μB": ["W 0.39", "W 0.31"], "Bader_charges_e": ["H -0.44"], "one_electron_levels_in_the_gap_eV": {"HSE06": ["0.77: up, filled, 60% on W, 33% on S, 7% on H", "1.90: up, empty, 62% on W, 31% on S, 7% on H", "2.22: up, empty, 63% on W, 31% on S, 6% on H", "1.73: down, empty, 60% on W, 33% on S, 7% on H", "1.99: down, empty, 62% on W, 32% on S, 7% on H"], "r²SCAN+rVV10 with spin–orbit coupling": ["0.62: filled", "1.05: empty", "1.29: empty", "1.39: empty", "1.52: empty"]}, "nearest_atoms": ["H 0.00 0.00 1.02", "W -1.44 0.80 0.03", "W -0.09 -1.70 0.01", "W 1.45 0.92 0.00", "S -1.53 2.62 -1.53", "S -3.05 0.00 -1.54", "S 1.50 -2.64 -1.54", "S -1.54 2.65 1.57", "S 1.49 -2.66 1.55", "S 3.05 0.03 -1.55", "S 3.06 0.04 1.55", "S -3.07 0.00 1.58", "S -1.55 -2.68 -1.56", "S 1.55 2.68 -1.56", "S 1.56 2.69 1.58", "S -1.55 -2.69 1.58", "W 3.09 -1.78 0.01"]}, {"charge": -1, "method": "HSE06", "net_spin_μB": 0, "structure": "One H lies 0.61 Å inwards and 0.07 Å sideways from a site of S, with 3 W at 1.94 Å. A site of S is empty, and around it W–W is 2.68 and 3.04 (×2) Å, against 3.16 Å in the perfect sheet. The two sites are 3.12 Å apart, one above the other. Of the host's atoms, these have drawn together: W–W from 3.16 to 2.68 Å.", "Bader_charges_e": ["H -0.45"], "one_electron_levels_in_the_gap_eV": {"HSE06": ["1.03: up, filled, 61% on W, 32% on S, 7% on H", "1.03: down, filled, 61% on W, 32% on S, 7% on H"], "r²SCAN+rVV10 with spin–orbit coupling": ["0.84 (×2): filled", "1.68 (×2): empty"]}, "charge_correction_eV": 0.79, "nearest_atoms": ["H 0.03 0.02 0.96", "W -0.20 -1.67 0.03", "W -1.55 0.66 0.03", "W 1.49 0.86 -0.02", "S -1.54 2.57 -1.52", "S 1.45 -2.62 -1.52", "S -1.55 2.58 1.54", "S 1.46 -2.63 1.54", "S -1.60 -2.69 -1.56", "S -3.13 -0.04 -1.56", "S 1.56 2.65 1.55", "S 3.07 0.03 1.55", "S 1.55 2.66 -1.57", "S 3.08 0.01 -1.57", "S -1.62 -2.70 1.60", "S -3.15 -0.05 1.60", "W 3.10 -1.77 0.00", "W 0.02 3.57 0.00"], "next_states_found": [{"higher_by_eV": {"HSE06": 0.2}, "net_spin_μB": 2, "structure": "One H lies 0.60 Å inwards from a site of S, with 3 W at 1.95 Å. A site of S is empty, and around it W–W is 2.95 Å, against 3.16 Å in the perfect sheet. The two sites are 3.12 Å apart, one above the other."}]}], "run_times": ["r²SCAN+rVV10 single point in our DFT code (48 atoms): 13 s on 4 vCPUs (AMD EPYC).", "r²SCAN+rVV10 rough relaxations of the search, up to eight in turn, in our DFT code, 17 runs (47 atoms): 32 to 1,481 s each on 4 vCPUs (AMD EPYC 9755).", "relaxations with a learned potential, and not DFT (47 atoms): 3 s on one shared H100.", "r²SCAN+rVV10 single point in our DFT code, 5 runs (107 to 108 atoms): 25 to 117 s each on 16 vCPUs (AMD EPYC, AMD EPYC 9755).", "r²SCAN+rVV10 relaxation in our DFT code, 10 runs (107 atoms): 87 to 620 s each on 16 vCPUs (AMD EPYC 9755, Intel Xeon 6975P-C).", "HSE06 single point in our DFT code (108 atoms): 15 s on one H200.", "HSE06 relaxation in our DFT code, 7 runs (107 atoms): 13 to 39 s each on one H100.", "HSE06 search for a lower electronic state in our DFT code, 3 runs (107 atoms): 44 to 83 s each on one H100.", "r²SCAN+rVV10 search for a lower electronic state in our DFT code, 3 runs (107 atoms): 456 to 833 s each on 16 vCPUs (AMD EPYC 9755, Intel Xeon Platinum 8488C).", "screened hybrid single point in our DFT code (108 atoms): 26 s on one H100.", "screened hybrid single point with a search for a lower electronic state in our DFT code, 3 runs (107 atoms): 45 to 100 s each on one H100.", "rev-vdW-DF2 single point in our DFT code (108 atoms): 22 s on 16 vCPUs (AMD EPYC).", "rev-vdW-DF2 relaxation with a search for a lower electronic state in our DFT code, 3 runs (107 atoms): 102 to 516 s each on 16 vCPUs (AMD EPYC 9755).", "r²SCAN+rVV10 spin–orbit single point in our DFT code (108 atoms): 12 s on one H200.", "r²SCAN+rVV10 spin–orbit single point with a search for a lower electronic state in our DFT code, 3 runs (107 atoms): 17 to 35 s each on one H100."]}